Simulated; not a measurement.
{"step": "SiClN(CH3)2* → SiN(CH3)2* + Cl*", "face": "δ-Ni₂Si(100)", "about": "Part of a network of reactions for the thermal atomic layer deposition of Ni2Si on itself. The slab was cut from the crystal at rev-vdW-DF2's lattice (a = 5.016, b = 3.715, c = 7.040 Å), and is 6.9 Å thick, with its lowest 44% of atoms held and Ni outermost. In rev-vdW-DF2 it had the lowest surface energy, by only 1 to 3%, of 57 endings of 9 low-index faces that aren't polar, each in its smallest cell, at chemical potentials midway between those of the film's equilibria with its two neighbouring solids. In rev-vdW-DF2's tests of this slab with Cl, CO and an adatom, a finer k-mesh than the energies' moved an energy of adsorption by up to 0.007 eV (0.5%), a wider cell (where the site was the same) by 0.009 eV (0.7%), and more held layers by 0.07 eV (5.0%), where the percentages are of those energies' mean size. The film is taken to be this form of the crystal, though it may grow in another, or be amorphous.", "method": "Plane-wave PAW DFT in our DFT code. rev-vdW-DF2 made the structures and vibrations, from starts that learned potentials proposed, and r²SCAN+rVV10, optB88-vdW and RPBE are single points on those structures. optB88-vdW is close kin to rev-vdW-DF2, so their agreement shows little, and RPBE has no dispersion, so it binds large fragments too weakly. A star marks what is adsorbed. Each fragment is alone in its cell on a clean face, where a film that grows is crowded and rough. Energies are electronic, with no zero-point energy unless they say so. The slab is Ni48Si24, with its lowest 32 atoms held, in a cell of 1.05 nm² by 25 Å, with a dipole correction. Its k-mesh is 2×2 shifted for structures and 3×3 for energies, which are extrapolated from a Gaussian smearing of 0.2 eV. Each energy had a search for lower electronic states. rev-vdW-DF2's also tested for a magnet, and the other methods have spin only where it found one. Wavenumbers are with the slab held still, so by the reduced mass the stretch of a bond to one of its atoms is too low, by up to about half where that atom is much the lighter. Reactants and products are each at their lowest found, and apart, from runs that aren't among those timed here. Atoms count as bonded within 1.22 times the sum of their covalent radii plus 0.1 Å, and hollows of different stacking aren't told apart.", "search": "The learned potential PET-MAD began 18 scans and 40 guesses with the bonds half made, and refined the lowest, which it also tried at 24 other places. Another learned potential climbed from 32 copies of the lowest tops. DFT tried 3 of the lowest paths, and a lower one may exist. Moves between sites and conformers are taken to be faster than the step. One calculator jumped between all these structures, which is the likely cause of any warning on its trajectory's energy.", "known_errors": ["Against 15 barriers of small molecules on Ru, Rh, Ir and NiAl, derived from measurements (three are those of functionals that match molecular beams, one of them RPBE), the mean absolute error was 0.41 eV (46% of the mean size) in rev-vdW-DF2, 0.50 (55%) in r²SCAN+rVV10, 0.35 (39%) in optB88-vdW and 0.16 (18%) in RPBE. On average rev-vdW-DF2 put the 7 from the gas 0.56 eV (77%) too low, the 5 splittings on the surface 0.29 eV (31%) too low and the 3 recombinations 0.28 eV (22%) too high. In rev-vdW-DF2, 29 differences between them of over 0.2 eV (0.87 on average) were 58% off, and 86% had the right sign. So rev-vdW-DF2 missed our pass mark (0.2 eV and 25%, with differences under 50% off and 85% right in sign). RPBE met it. Trends between faces are barely tested. No measured case had a halogen, a precursor or a large ligand, or was on Mo or a silicide.", "A random 162 steps were searched again on PET-MAD alone, about three times as hard and from another seed. In rev-vdW-DF2 its top was over 0.1 eV lower (about 14% of a typical barrier) in 24, and that much higher in 11. Only 10 of the lower ones were converged saddles that lead to the products, and those were at most 0.5 eV lower.", "As a test of the program alone, VASP made r²SCAN+rVV10 single points on the same structures for 1099 steps of smaller fragments without spin. Its barriers differed from our DFT code's by a mean 0.004 eV (0.6% of their mean size), and by at most 0.03."], "outcome": "The top is a saddle that was converged on DFT's forces, with a negative curvature along its mode. DFT relaxations from its two sides gave the structures before and after it. Those could stop at 0.05 eV/Å, so either may be a shelf and no true minimum.", "top_above_the_reactants_eV": {"rev-vdW-DF2": 0.37, "r²SCAN+rVV10": 0.41, "optB88-vdW": 0.39, "RPBE": 0.25, "range": "0.16 eV, 45% of their mean size (0.04 eV without RPBE)"}, "reaction_energy_eV": {"rev-vdW-DF2": 0.09, "r²SCAN+rVV10": 0.09, "optB88-vdW": 0.11, "RPBE": -0.03, "range": "0.14 eV, of values near zero (0.02 eV without RPBE)", "signs": "too near zero to tell"}, "rates": {"about": "By transition-state theory, at kT/h over the highest in free energy of the top and the two sides, with no tunnelling, diffusion or count of equivalent paths. Where two fragments meet, a constant is per site, and is to be multiplied by both coverages. The adsorbate's atoms vibrate harmonically on a rigid slab, with imaginary modes and those under 50 cm⁻¹ raised to that, which understates the entropy of what is loosely bound.", "°C": [200, 300, 400], "forward": {"rev-vdW-DF2_zero_point_change_to_the_top_eV": -0.04, "rev-vdW-DF2_prefactor_over_the_top_at_300_°C_per_s": "2.9e+13", "log10_rate_constant_per_s": {"rev-vdW-DF2": [9.9, 10.6, 11.1], "r²SCAN+rVV10": [9.5, 10.2, 10.8], "optB88-vdW": [9.7, 10.4, 10.9], "RPBE": [11.2, 11.7, 12.0], "range": [1.7, 1.5, 1.2], "range_without_RPBE": [0.4, 0.4, 0.3]}}, "backward": {"rev-vdW-DF2_zero_point_change_to_the_top_eV": -0.01, "rev-vdW-DF2_prefactor_over_the_top_at_300_°C_per_s": "5.0e+12", "log10_rate_constant_per_s": {"rev-vdW-DF2": [9.8, 10.3, 10.7], "r²SCAN+rVV10": [9.3, 9.9, 10.4], "optB88-vdW": [9.8, 10.3, 10.7], "RPBE": [9.8, 10.3, 10.7], "range": [0.5, 0.4, 0.3], "range_without_RPBE": [0.5, 0.4, 0.3]}}}, "in_rev-vdW-DF2": {"apart": {"SiClN(CH3)2*": "N to 1 Ni; Si to 3 Ni", "SiN(CH3)2*": "Si to 3 Ni and 1 Si", "Cl*": "Cl to 2 Ni"}, "along_the_path": {"before": {"eV_against_the_top_on_the_structures_mesh": -0.14, "parting_Si10–Cl11_Å": 2.26, "bonded": "Si to 3 Ni; Cl to 1 Ni"}, "top": {"eV_against_the_top_on_the_structures_mesh": 0.0, "parting_Si10–Cl11_Å": 2.6, "bonded": "Si to 3 Ni; Cl to 1 Ni"}, "after": {"eV_against_the_top_on_the_structures_mesh": -0.19, "parting_Si10–Cl11_Å": 3.35, "bonded": "Si to 3 Ni and 2 Si; Cl to 2 Ni"}}, "at_the_top": {"bonds_to_the_slab_Å": {"Si10–Ni(s)": [2.19, 2.25, 2.56], "Cl11–Ni(s)": [2.25]}, "own_bonds_Å": {"C1–N5": 1.46, "N5–C6": 1.46, "N5–Si10": 1.71, "Si10–Cl11": 2.6}, "bader_charge_e": 0.16, "bader_charges_e": {"C1": 0.34, "N5": -1.46, "C6": 0.34, "Si10": 1.38, "Cl11": -0.53}, "work_function_eV": {"clean": 4.95, "with_it": 4.59}, "d_band_centre_of_the_bonded_atoms_when_clean_eV": -1.52, "largest_move_of_a_slab_atom_Å": 0.39, "wavenumbers_cm-1": "84i 47 61 76 89 108 172 191 215 227 242 292 361 386 676 974 1045 1072 1120 1152 1268 1392 1416 1418 1431 1438 1461 2892 2897 2941 2947 3008 3019", "structure_Å": "C1 0.00 0.00 2.99; H2 -0.76 -0.78 2.81; H3 0.11 0.15 4.07; H4 -0.36 0.94 2.54; N5 1.28 -0.39 2.39; C6 1.85 -1.59 2.97; H7 1.19 -2.46 2.78; H8 1.98 -1.48 4.06; H9 2.83 -1.81 2.52; Si10 2.01 0.53 1.15; Cl11 4.46 0.75 1.99; Ni(s) 1.88 0.28 -1.39; Ni(s) 3.82 -0.27 0.09; Ni(s) 1.22 2.22 -0.01"}}, "run_times": ["a search for a fragment's poses with the learned potential PET-MAD (83 atoms): 605 s on 16 vCPUs (Intel Xeon).", "a search for a step's saddles with the learned potential PET-MAD (83 atoms): 620 s on 16 vCPUs (AMD EPYC).", "rev-vdW-DF2 search for a saddle and its ends in our DFT code, with the learned potential PET-MAD choosing the steps, 2 runs (83 atoms): 419 to 499 s each on 16 vCPUs (AMD EPYC, Intel Xeon).", "rev-vdW-DF2 relaxation of a slab in our DFT code (72 atoms): 23 s on 16 vCPUs (AMD EPYC).", "rev-vdW-DF2 single point on a slab in our DFT code, with a search for lower electronic states, 3 runs (72 to 83 atoms): 17 to 264 s each on 16 vCPUs (AMD EPYC).", "r²SCAN+rVV10 single point on a slab in our DFT code, with a search for lower electronic states, 2 runs (72 to 83 atoms): 100 to 263 s each on 16 vCPUs (AMD EPYC, Intel Xeon).", "optB88-vdW single point on a slab in our DFT code, with a search for lower electronic states, 2 runs (72 to 83 atoms): 37 to 51 s each on 16 vCPUs (AMD EPYC).", "RPBE single point on a slab in our DFT code, with a search for lower electronic states, 2 runs (72 to 83 atoms): 30 to 34 s each on 16 vCPUs (AMD EPYC).", "searches for saddles and their ends with a learned potential, and not DFT (83 atoms): 9 s on one shared H100.", "rev-vdW-DF2 force constants of an adsorbate by finite differences in our DFT code, 2 runs (83 atoms): 462 to 1,225 s each on 16 vCPUs (AMD EPYC, Intel Xeon)."]}